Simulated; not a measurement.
{"formula": "Y2InAs", "space_group": "Cmcm", "property": "Bader charges", "method": {"name": "r²SCAN+rVV10, with Bader's analysis of the density", "program": "our DFT code", "known_error": "In our tests on over 100 crystals, our DFT code's and VASP's mean charges of an element differed by 0.01 e in the median, and by about 0.3 e at most, in perchlorates, where our DFT code's match a calculation with all the electrons."}, "notes": ["Sites are numbered by element in the order of the structure's list, and are given only where an element's atoms differ by 0.05 e or more.", "A Bader charge is not an oxidation state: in a salt it's usually smaller, and in an alloy it also counts how the atoms share the space.", "Our own script averages the atoms' charges, and gives any maximum of the density on a bond between two like atoms of a non-metal or metalloid to those atoms.", "Electrons between the atoms, as in an electride, count as an atom's unless the density has a maximum there."], "values": {"mean_charges_e": {"Y": 1.69, "In": -1.43, "As": -1.94}, "charges_of_unlike_sites_e": {"Y1": 1.58, "Y2": 1.79}, "mean_basin_volumes_Å3": {"Y": 17.2, "In": 34.3, "As": 36.1}}, "structure": {"cell": {"a": 4.245, "b": 23.266, "c": 4.247}, "sites": [["Y", "4c", 0, 0.0699, 0.25], ["Y", "4c", 0, 0.3117, 0.25], ["In", "4c", 0, 0.4579, 0.25], ["As", "4c", 0, 0.1896, 0.25]], "relaxed_in": "r²SCAN+rVV10", "starting_structure": "a calculated one from the Alexandria database"}, "ground_state": {"method": "r²SCAN+rVV10", "program": "our DFT code", "energy_above_hull_meV_per_atom": 39, "magnetic_order": "none"}, "run_times": {"this_property": ["Our DFT code, r²SCAN+rVV10 single point with Bader charges (8 atoms, 480 k-points): 16 s on 16 vCPUs (AMD EPYC)."]}}